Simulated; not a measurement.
{"formula": "Ta3O7F", "space_group": "Cmmm", "property": "phonon spectrum", "method": {"name": "harmonic phonons by finite displacements in r²SCAN", "program": "Our DFT code for the forces and phonopy 4.13 for the interpolation, with our own scripts for the force constants and sums", "known_error": "In our tests of r²SCAN, 11 of 136 crystals with a measured structure had an imaginary mode, and in 7 crystals whose lowest mode was at 20i to 73i cm⁻¹, VASP's lay within 9 cm⁻¹ of it."}, "notes": ["The force constants are from frozen waves at 9 distinct wavevectors, on a superlattice that is at least 12 Å across.", "The LO–TO splitting is from Born charges and ε∞ found by perturbation theory in our DFT code with r²SCAN.", "The optical frequencies at Γ are without the shift of the longitudinal modes.", "The zone's boundary is listed only where a wave doubles the cell.", "The dispersion's lines are in the reciprocal axes of the conventional cell, and run from Γ up to the wave that doubles the primitive cell. A point with * is interpolated, which is least sure for the lowest branches, and can make a real mode imaginary. At ζ = 0 the longitudinal modes have their shift for that direction.", "A negative frequency is an imaginary one.", "Wavevectors q are in the reciprocal axes of the conventional cell. After ≡ comes the shortest equivalent one.", "The values leave out spin–orbit coupling.", "The remaining notes are on the crystal's structure and ground state.", "The gap in r²SCAN is typically 20 to 30% too narrow, by our tests."], "caution": "Some of these results are doubtful; see the notes after them.", "structure": {"cell": {"a": 6.443, "b": 10.71, "c": 3.843}, "sites": [["Ta", "2a", 0, 0, 0], ["Ta", "4i", 0, 0.302, 0], ["O", "2d", 0, 0, 0.5], ["O", "4j", 0, 0.3147, 0.5], ["O", "8p", 0.1913, 0.1463, 0], ["F", "2b", 0.5, 0, 0]], "relaxed_in": "r²SCAN", "starting_structure": "a calculated one from the Materials Project"}, "values": {"has_imaginary_modes": true, "most_imaginary_frequency_cm-1": -54, "most_imaginary_at": "Γ", "highest_frequency_cm-1": 1002, "optical_frequencies_at_gamma_cm-1": [-54, -6, 39, 108, 152, 171, 180, 186, 211, 213, 220, 259, 266, 272, 281, 284, 312, 314, 373, 453, 457, 482, 483, 507, 510, 553, 559, 716, 748, 896], "highest_longitudinal_frequency_at_gamma_cm-1": 963, "frequencies_at_zone_boundary_cm-1": {"q = (1/2, 1/2, 0)": [-47, 39, 41, 58, 101, 121, 144, 174, 178, 181, 200, 207, 222, 225, 238, 263, 265, 267, 313, 321, 330, 357, 451, 476, 490, 505, 525, 544, 572, 688, 771, 774, 862], "q = (1, 0, 0) ≡ (0, 1, 0)": [-47, 34, 43, 75, 110, 115, 128, 175, 182, 183, 194, 211, 214, 217, 237, 249, 257, 290, 301, 302, 333, 423, 463, 464, 501, 510, 532, 542, 600, 658, 663, 848, 860], "q = (0, 0, 1/2)": [41, 44, 109, 135, 141, 153, 165, 193, 227, 231, 234, 235, 273, 288, 302, 324, 335, 353, 377, 411, 415, 423, 431, 467, 469, 487, 536, 649, 701, 729, 913, 972, 1002], "q = (1, 0, 1/2) ≡ (0, 1, 1/2)": [56, 73, 109, 121, 129, 181, 196, 214, 226, 229, 232, 256, 281, 286, 287, 327, 328, 338, 389, 398, 405, 432, 435, 491, 508, 513, 581, 647, 672, 736, 915, 969, 980], "q = (1/2, 1/2, 1/2)": [92, 97, 100, 122, 136, 172, 179, 179, 195, 249, 264, 270, 278, 281, 308, 312, 335, 338, 351, 399, 422, 424, 440, 456, 478, 524, 597, 647, 709, 728, 932, 943, 988]}, "dispersion_cm-1": {"(ζ, 0, 0)": {"ζ = 0": [-54, 0, 0, 0, 23, 39, 108, 152, 178, 186, 211, 213, 220, 259, 262, 272, 281, 284, 307, 312, 314, 373, 456, 457, 482, 483, 507, 553, 559, 716, 748, 759, 896], "ζ = 1/2*": [-48, 37, 42, 86, 92, 126, 127, 170, 176, 188, 192, 211, 227, 236, 238, 255, 265, 268, 311, 316, 327, 356, 479, 482, 484, 507, 521, 544, 551, 690, 764, 784, 861], "ζ = 1": [-47, 34, 43, 75, 110, 115, 128, 175, 182, 183, 194, 211, 214, 217, 237, 249, 257, 290, 301, 302, 333, 423, 463, 464, 501, 510, 532, 542, 600, 658, 663, 848, 860]}, "(0, ζ, 0)": {"ζ = 0": [-54, -6, 0, 0, 0, 39, 108, 171, 180, 186, 210, 211, 213, 259, 266, 272, 277, 284, 293, 312, 314, 442, 453, 457, 482, 483, 510, 553, 559, 654, 716, 799, 896], "ζ = 1/2*": [-49, 36, 37, 60, 80, 109, 134, 147, 160, 179, 198, 214, 217, 220, 261, 269, 284, 288, 291, 304, 326, 430, 452, 461, 491, 503, 545, 546, 548, 659, 696, 815, 887], "ζ = 1": [-47, 34, 43, 75, 110, 115, 128, 175, 182, 183, 194, 211, 214, 217, 237, 249, 257, 290, 301, 302, 333, 423, 463, 464, 501, 510, 532, 542, 600, 658, 663, 848, 860]}, "(0, 0, ζ)": {"ζ = 0": [-42, -6, 0, 0, 0, 39, 152, 171, 180, 186, 205, 213, 220, 259, 266, 272, 281, 284, 312, 314, 373, 384, 453, 457, 483, 499, 507, 510, 559, 716, 748, 896, 963], "ζ = 1/4": [37, 38, 84, 150, 161, 166, 175, 189, 196, 207, 209, 225, 229, 239, 259, 265, 317, 338, 357, 377, 378, 403, 445, 476, 477, 500, 543, 630, 678, 708, 831, 931, 985], "ζ = 1/2": [41, 44, 109, 135, 141, 153, 165, 193, 227, 231, 234, 235, 273, 288, 302, 324, 335, 353, 377, 411, 415, 423, 431, 467, 469, 487, 536, 649, 701, 729, 913, 972, 1002]}}, "density_of_states": {"bin_width_cm-1": 100, "percent_of_modes": [7, 19, 24, 12, 13, 8, 5, 4, 3, 5, 0], "percent_imaginary": 0.3}, "mean_frequency_cm-1": null, "zero_point_energy_meV_per_atom": null, "vibrational_entropy_J_per_K_mol_atoms": null, "isochoric_heat_capacity_J_per_K_mol_atoms": null}, "ground_state": {"method": "r²SCAN", "program": "our DFT code", "energy_above_hull_meV_per_atom": 0, "magnetic_order": "none"}, "notes_on_the_results": {"notes": ["There are imaginary modes at 3 of the 9 wavevectors that were calculated. The lowest calculated mode is 54i cm⁻¹ at Γ. It has 92% of its kinetic energy on Ta, and moves the atoms mostly along c. Ta moves furthest. So the crystal would distort at 0 K, unless zero-point motion prevents it. Heat can make such a structure stable, which harmonic phonons can't show.", "The sums over the modes don't count as values, since they need every mode to be real. With every imaginary mode, which is 0.3% of all, taken as a real one of the same size, the sums over the zone give a mean frequency of 368 cm⁻¹, a zero-point energy of 68.4 meV per atom, and at 298 K an entropy of 19.9 and a heat capacity of 18.9 J/(K·mol of atoms).", "The remaining notes are on the crystal's structure and ground state.", "Learned potentials relaxed some other structures of this formula and put them higher, and DFT didn't calculate them, so one may still be lower."]}, "run_times": {"this_property": ["Our DFT code, r²SCAN single point, 15 runs (11 atoms, 128 k-points): 10 to 21 s each on 4 vCPUs (AMD EPYC), summing to 4.6 min.", "Our DFT code, r²SCAN single point, 60 runs: from 9 s (22 atoms, 64 k-points) to 35 s (44 atoms, 32 k-points) on 16 vCPUs (AMD EPYC), summing to 17 min.", "Our DFT code, r²SCAN DFPT permittivity and Born charges with their ground state (11 atoms, 72 k-points, further k-points of its own for the field's response): 14 s on 16 vCPUs (AMD EPYC).", "phonopy, phonon spectrum and thermal properties from given force constants (11 atoms): 3 s on 4 vCPUs (AMD EPYC).", "phonopy, phonon density of states from given force constants (11 atoms): 2 s on 4 vCPUs (AMD EPYC).", "phonopy, phonon dispersion from given force constants (11 atoms): 1 s on 4 vCPUs (AMD EPYC).", "Together these used 4.9 vCPU-hours."]}}